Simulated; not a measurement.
{"formula": "Mg9InBi2", "space_group": "P4/mmm", "property": "relaxed structure and formation energy", "method": {"name": "r²SCAN", "program": "our DFT code", "known_error": "On alloys and other crystals with few anions or none in our tests, it missed measured formation enthalpies by 0.05 eV per atom and volumes by 1.5% on average. Its competing phases and elements may have used any of our builds. Put on one zero, their energies agreed within 0.13 meV per atom in nine of ten, but about one magnetic run in fifty ended in another state."}, "notes": ["A learned potential took the relaxation's first steps, and DFT finished it. No distortion of lower symmetry was looked for, except any that an order of spins or orbitals brings, so the crystal may be unstable against one.", "The values with spin–orbit coupling rest on a further run, with no atom moved. All the others leave it out. In our tests on six compounds, our DFT code and VASP differed by 0.01 eV per atom on average in the coupling's effect on the formation energy.", "The hull is built from a list of measured and predicted phases of these elements, in the same method. Most of those were relaxed by a learned potential and then loosely by DFT, which in a few left the potential's cell as it was.", "Without spin–orbit coupling, which lowers free atoms of Tl, Pb, Bi and Po, the cohesive energy is too high.", "The states at the Fermi level are averaged over about 0.1 eV.", "A label such as Mg1 counts that element's sites, in the structure's order.", "The formation energy is relative to hcp Mg, tetragonal In and rhombohedral Bi.", "Our list of phases has no other structure of this formula, so none was compared."], "values": {"formation_energy_eV_per_atom": -0.119, "energy_above_hull_meV_per_atom": 53, "cohesive_energy_eV_per_atom": 1.98, "band_gap_eV": 0.0, "states_at_fermi_level_per_eV_per_atom": 0.33, "unenhanced_sommerfeld_coefficient_mJ_per_K2_per_mol_of_atoms": 0.78, "density_g_per_cm3": 4.47, "volume_Å3_per_atom": 23.27, "magnetic_order": "none", "formation_energy_with_spin_orbit_eV_per_atom": -0.103, "band_gap_with_spin_orbit_eV": 0.0, "states_at_fermi_level_with_spin_orbit_per_eV_per_atom": 0.33, "dimensions_of_bonding": 3, "is_polar": false, "nearest_neighbours_Å": {"Mg–In": 3.11, "Mg–Mg": 3.11, "Mg–Bi": 3.2}, "neighbours": {"Mg1": "8 Mg at 3.11 Å and 4 In at 3.20 Å [cuboctahedron]", "Mg2": "8 Mg (4 at 3.20 and 4 at 3.26 Å) and 4 Bi at 3.22 Å [cuboctahedron]", "Mg3": "4 Bi at 3.20 Å and 8 Mg at 3.26 Å", "Mg4": "8 Mg (2 at 3.11, 4 at 3.20 and 2 at 3.26 Å), 2 In at 3.11 Å and 2 Bi at 3.30 Å [cuboctahedron]", "In": "12 Mg (8 at 3.11 and 4 at 3.20 Å) [cuboctahedron]", "Bi": "12 Mg (4 at 3.20, 4 at 3.22 and 4 at 3.30 Å) [cuboctahedron]"}, "lowest_mixture_of_other_formulas": [{"formula": "Mg3Bi2", "space_group": "Ia-3", "share_of_atoms": 0.417, "formation_energy_eV_per_atom": -0.324, "structure_is_from": "the Materials Project"}, {"formula": "Mg3In", "space_group": "Pm-3m", "share_of_atoms": 0.333, "formation_energy_eV_per_atom": -0.111, "structure_is_from": "the Materials Project"}, {"formula": "Mg", "share_of_atoms": 0.25}], "energy_above_that_mixture_meV_per_atom": 53}, "structure": {"cell": {"a": 4.52, "c": 13.668}, "sites": [["Mg", "1a", 0, 0, 0], ["Mg", "2e", 0, 0.5, 0.5], ["Mg", "2g", 0, 0, 0.3282], ["Mg", "4i", 0, 0.5, 0.1562], ["In", "1c", 0.5, 0.5, 0], ["Bi", "2h", 0.5, 0.5, 0.3323]], "relaxed_in": "r²SCAN", "before_relaxation": {"source": "a calculated one from the Alexandria database", "space_group": "P4/mmm", "cell": {"a": 4.537, "c": 13.943}, "sites": [["Mg", "1a", 0, 0, 0], ["Mg", "2e", 0, 0.5, 0.5], ["Mg", "2g", 0, 0, 0.3297], ["Mg", "4i", 0, 0.5, 0.1576], ["In", "1c", 0.5, 0.5, 0], ["Bi", "2h", 0.5, 0.5, 0.331]]}}, "notes_on_the_results": {"notes": ["The relaxed crystal is itself among the listed phases, one from Alexandria.", "No moments survive from a start with parallel spins."]}, "run_times": {"relaxation_and_ground_state": ["The learned potential PET-MAD, first guess at the structure, which DFT may not use (12 atoms): 13 s on 4 vCPUs (AMD EPYC).", "Our DFT code, r²SCAN single point, 4 runs (12 atoms): from 11 s (128 k-points, light settings) to 16 s (128 k-points, spin-polarised, light settings) on 4 vCPUs (AMD EPYC), summing to 56 s.", "Our DFT code, r²SCAN relaxation, 2 runs (12 atoms): 10 s (128 k-points, 5 steps) and 12 s (324 k-points, 4 steps) on 16 vCPUs (AMD EPYC).", "Our DFT code, r²SCAN single point with band energies (12 atoms, 144 k-points, bands at 102 k-points): 9 s on 16 vCPUs (AMD EPYC).", "Our DFT code, r²SCAN single point with density of states (12 atoms, 147 k-points, 1,176-point k-mesh for the density of states): 11 s on 16 vCPUs (AMD EPYC).", "Our DFT code, r²SCAN+SOC single point with density of states (12 atoms, 147 k-points, 1,176-point k-mesh for the density of states): 29 s on 16 vCPUs (AMD EPYC).", "Together these used 24 vCPU-minutes."]}}